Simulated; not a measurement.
{"formula": "C11H17Br2InN4OS", "space_group": "P-1", "property": "spin–orbit splittings at the band edges", "method": {"name": "r²SCAN with spin–orbit coupling", "program": "dft", "known_error": "In our tests on 11 semiconductors with no atom heavier than tellurium, r²SCAN's split-off energies were typically 5% under the measured ones (in Carrier and Wei, arXiv:cond-mat/0403409), while its gaps are usually too narrow, and its spin splittings have had only one test against measurement (Sakano et al., arXiv:1205.3005)."}, "notes": ["The bands, and so the gap, were made self-consistent with spin–orbit coupling, with no atom moved.", "The crystal has an inversion, which with time reversal keeps every level twofold, so no band's spins are split.", "Coordinates of k are in the reciprocal axes of the conventional cell.", "The remaining notes are on the crystal's structure and ground state.", "In a crystal of molecules, the gap in r²SCAN+rVV10 was typically 35 to 45% narrower than by G₀W₀ in our tests."], "values": {"r²SCAN_gap_without_the_coupling_eV": 2.06, "r²SCAN_gap_with_the_coupling_eV": 2.06, "valence_top_at": "zone-boundary point k = (0.5, 0, 0)", "conduction_bottom_at": "zone-boundary point k = (0, 0, 0.5)", "valence_spin_splitting_meV": 0, "valence_spin_splitting_coefficient_α_eV_Å": 0, "conduction_spin_splitting_meV": 0, "conduction_spin_splitting_coefficient_α_eV_Å": 0}, "structure": {"cell": {"a": 7.063, "b": 9.985, "c": 12.24, "alpha": 82.76, "beta": 75.5, "gamma": 72.39}, "sites": [["N", "2i", -0.0004, 0.3955, 0.2355], ["N", "2i", 0.0809, 0.5194, 0.679], ["N", "2i", 0.1641, 0.2059, 0.0767], ["N", "2i", 0.2493, 0.4873, 0.4966], ["H", "2i", 0.0451, 0.6449, 0.1899], ["H", "2i", 0.091, 0.3359, 0.5617], ["H", "2i", 0.1304, 0.6268, 0.0418], ["H", "2i", 0.2083, 0.0088, 0.0237], ["H", "2i", 0.233, 0.6207, 0.3494], ["H", "2i", 0.2498, 0.0447, 0.4638], ["H", "2i", 0.3046, 0.5646, 0.1289], ["H", "2i", 0.3502, 0.2812, 0.5674], ["H", "2i", 0.3801, 0.9192, 0.3597], ["H", "2i", 0.3338, 0.4706, 0.9296], ["H", "2i", 0.3965, 0.4466, 0.3299], ["H", "2i", 0.2815, 0.2956, 0.4353], ["H", "2i", 0.3959, 0.1623, 0.2519], ["H", "2i", 0.4137, 0.0539, 0.8334], ["H", "2i", 0.4725, 0.5713, 0.3868], ["H", "2i", 0.4812, 0.2898, 0.7865], ["H", "2i", 0.4932, 0.9649, 0.6087], ["In", "2i", 0.0307, 0.8246, 0.7493], ["C", "2i", 0.107, 0.4368, 0.1415], ["C", "2i", 0.1474, 0.5764, 0.1245], ["C", "2i", 0.1714, 0.5748, 0.5821], ["C", "2i", 0.1949, 0.3349, 0.0535], ["C", "2i", 0.2403, 0.1095, -0.0007], ["C", "2i", 0.2422, 0.3415, 0.5167], ["C", "2i", 0.3095, 0.3674, 0.9482], ["C", "2i", 0.3428, 0.5346, 0.3844], ["C", "2i", 0.3553, 0.1353, 0.8934], ["C", "2i", 0.361, 0.0251, 0.3834], ["C", "2i", 0.3906, 0.2664, 0.8682], ["O", "2i", 0.285, 0.1276, 0.3001], ["S", "2i", 0.1976, 0.7448, 0.5536], ["Br", "2i", 0.0162, 0.9109, 0.2621], ["Br", "2i", 0.3541, 0.7514, 0.8463]], "relaxed_in": "r²SCAN+rVV10", "starting_structure": "a measured one from the Crystallography Open Database"}, "ground_state": {"method": "r²SCAN+rVV10", "program": "dft", "energy_above_hull_meV_per_atom": 209, "magnetic_order": "none"}, "notes_on_the_results": {"notes": ["Without the coupling, neither edge is a threefold level that lies clear of the other bands, so no split-off energy is given."]}, "run_times": {"this_property": ["r²SCAN single point, 2 runs (74 atoms): 8 s (16 k-points) and 43 s (60 k-points) on 16 vCPUs.", "r²SCAN single point with band energies, 2 runs (74 atoms, 16 k-points): 20 s (bands at 67 k-points) and 41 s (bands at 38 k-points) on 16 vCPUs.", "r²SCAN+SOC single point with band energies (74 atoms, 16 k-points, with a search for the band edges over many further k-points): 26 s on 16 vCPUs (AMD EPYC).", "Together these used 37 vCPU-minutes."]}}